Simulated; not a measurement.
{"series": "Guests in ordered Ti₂CN, on the Ti site", "what_changes": "the guest", "about": "These values are gathered from the members' own records, and the series may have further members that aren't given here. A pair of members is compared in the methods that have both. The methods disagree on it if two put it in opposite orders, each by more than any stated margin, and it's otherwise too close to tell if one is within that margin. Signs are counted likewise. A percentage is null where the mean size is within the margin. Agreement between methods doesn't show that they're right.", "quantities": [{"quantity": "the solution energy from the guest's element, with the replaced atom going to its own pure element, in eV", "methods_and_checks": ["Calculated in the DFT code at 0 K, at r²SCAN's structures, which began from a learned potential's search. The other methods are single points. These solution energies haven't been checked against measurements."], "members": [{"member": "Li", "r²SCAN": 3.06, "PBEsol": 3.36, "RPBE": 2.89, "optB86b-vdW": 3.16}, {"member": "Be", "r²SCAN": 3.71, "PBEsol": 3.79, "RPBE": 3.43, "optB86b-vdW": 3.66}, {"member": "Na", "r²SCAN": 4.79, "PBEsol": 5.25, "RPBE": 4.83, "optB86b-vdW": 4.95}, {"member": "Mg", "r²SCAN": 2.54, "PBEsol": 2.84, "RPBE": 2.53, "optB86b-vdW": 2.64}, {"member": "Al", "r²SCAN": 2.25, "PBEsol": 2.33, "RPBE": 2.16, "optB86b-vdW": 2.24}, {"member": "Si", "r²SCAN": 4.1, "PBEsol": 3.66, "RPBE": 3.76, "optB86b-vdW": 3.87}, {"member": "K", "note": "Its own record lists a doubt.", "r²SCAN": 8.92, "PBEsol": 9.05, "RPBE": 8.82, "optB86b-vdW": 8.7}, {"member": "Ca", "r²SCAN": 3.57, "PBEsol": 3.69, "RPBE": 3.55, "optB86b-vdW": 3.44}, {"member": "Sc", "r²SCAN": 0.26, "PBEsol": 0.39, "RPBE": 0.32, "optB86b-vdW": 0.28}, {"member": "V", "r²SCAN": 1.33, "PBEsol": 1.25, "RPBE": 1.21, "optB86b-vdW": 1.27}, {"member": "Cr", "r²SCAN": 2.41, "PBEsol": 2.62, "RPBE": 2.4, "optB86b-vdW": 2.58}, {"member": "Mn", "r²SCAN": 3.11, "PBEsol": 3.33, "RPBE": 3.08, "optB86b-vdW": 3.28}, {"member": "Fe", "r²SCAN": 4.05, "PBEsol": 4.19, "RPBE": 3.89, "optB86b-vdW": 4.12}, {"member": "Co", "r²SCAN": 4.34, "PBEsol": 4.68, "RPBE": 4.27, "optB86b-vdW": 4.58}, {"member": "Ni", "r²SCAN": 4.67, "PBEsol": 5.16, "RPBE": 4.73, "optB86b-vdW": 5.05}, {"member": "Cu", "r²SCAN": 5.36, "PBEsol": 5.53, "RPBE": 5.1, "optB86b-vdW": 5.42}, {"member": "Zn", "r²SCAN": 4.7, "PBEsol": 4.92, "RPBE": 4.59, "optB86b-vdW": 4.83}, {"member": "Ga", "r²SCAN": 4.65, "PBEsol": 4.67, "RPBE": 4.5, "optB86b-vdW": 4.7}, {"member": "Ge", "r²SCAN": 5.92, "PBEsol": 5.55, "RPBE": 5.48, "optB86b-vdW": 5.66}, {"member": "Y", "r²SCAN": 2.35, "PBEsol": 2.43, "RPBE": 2.18, "optB86b-vdW": 2.26}, {"member": "Zr", "r²SCAN": 0.6, "PBEsol": 0.61, "RPBE": 0.47, "optB86b-vdW": 0.56}, {"member": "Nb", "r²SCAN": 1.14, "PBEsol": 1.02, "RPBE": 0.94, "optB86b-vdW": 1.05}, {"member": "Mo", "r²SCAN": 2.52, "PBEsol": 2.27, "RPBE": 2.22, "optB86b-vdW": 2.33}, {"member": "Ru", "r²SCAN": 4.15, "PBEsol": 4.11, "RPBE": 3.92, "optB86b-vdW": 4.1}, {"member": "Pd", "r²SCAN": 6.17, "PBEsol": 6.1, "RPBE": 5.8, "optB86b-vdW": 6.07}, {"member": "Ag", "r²SCAN": 7.34, "PBEsol": 7.4, "RPBE": 7.01, "optB86b-vdW": 7.3}, {"member": "Cd", "r²SCAN": 6.63, "PBEsol": 6.85, "RPBE": 6.51, "optB86b-vdW": 6.73}, {"member": "In", "r²SCAN": 6.1, "PBEsol": 6.33, "RPBE": 6.1, "optB86b-vdW": 6.3}, {"member": "Sn", "r²SCAN": 6.46, "PBEsol": 6.49, "RPBE": 6.27, "optB86b-vdW": 6.53}, {"member": "Sb", "r²SCAN": 7.61, "PBEsol": 7.31, "RPBE": 7.17, "optB86b-vdW": 7.45}, {"member": "La", "r²SCAN": 6.25, "PBEsol": 6.25, "RPBE": 5.65, "optB86b-vdW": 6.01}, {"member": "Hf", "r²SCAN": 0.29, "PBEsol": 0.34, "RPBE": 0.27, "optB86b-vdW": 0.32}, {"member": "Ta", "r²SCAN": 0.92, "PBEsol": 0.81, "RPBE": 0.75, "optB86b-vdW": 0.85}, {"member": "W", "r²SCAN": 2.64, "PBEsol": 2.31, "RPBE": 2.29, "optB86b-vdW": 2.38}, {"member": "Re", "r²SCAN": 3.62, "PBEsol": 3.38, "RPBE": 3.32, "optB86b-vdW": 3.44}, {"member": "Os", "r²SCAN": 4.69, "PBEsol": 4.53, "RPBE": 4.39, "optB86b-vdW": 4.55}, {"member": "Ir", "r²SCAN": 5.26, "PBEsol": 5.16, "RPBE": 4.97, "optB86b-vdW": 5.18}, {"member": "Pt", "r²SCAN": 6.68, "PBEsol": 6.47, "RPBE": 6.27, "optB86b-vdW": 6.5}, {"member": "Au", "r²SCAN": 8.23, "PBEsol": 8.14, "RPBE": 7.73, "optB86b-vdW": 8.08}, {"member": "Bi", "r²SCAN": 9.65, "PBEsol": 9.31, "RPBE": 8.95, "optB86b-vdW": 9.28}], "agreement": {"margin": 0.05, "PBEsol against r²SCAN": {"on_each_member's_sign": {"agree": 40, "disagree": 0}, "on_each_pair's_order": {"agree": 745, "disagree": 13, "too_close_to_tell": 22}, "mean_difference": 0.021, "mean_absolute_difference_as_percent_of_the_mean_size": 4.2, "mean_absolute_difference_in_changes_between_members_as_percent_of_their_mean_size": 9.5}, "RPBE against r²SCAN": {"on_each_member's_sign": {"agree": 40, "disagree": 0}, "on_each_pair's_order": {"agree": 756, "disagree": 7, "too_close_to_tell": 17}, "mean_difference": -0.208, "mean_absolute_difference_as_percent_of_the_mean_size": 5.0, "mean_absolute_difference_in_changes_between_members_as_percent_of_their_mean_size": 7.5}, "optB86b-vdW against r²SCAN": {"on_each_member's_sign": {"agree": 40, "disagree": 0}, "on_each_pair's_order": {"agree": 755, "disagree": 7, "too_close_to_tell": 18}, "mean_difference": -0.0335, "mean_absolute_difference_as_percent_of_the_mean_size": 3.1, "mean_absolute_difference_in_changes_between_members_as_percent_of_their_mean_size": 6.8}}}, {"quantity": "the migration barrier of the guest and a vacancy as a pair, along the easiest direction, in eV", "methods_and_checks": ["Calculated in the DFT code at 0 K, at r²SCAN's structures, which began from a learned potential's search. The other methods are single points. In compounds, activation energies were on average 51% off the measured ones, and 9 of 10 were too high. That misses our mark for the values."], "members": [{"member": "Li", "r²SCAN": 3.71, "PBEsol": 3.89, "RPBE": 3.48, "optB86b-vdW": 3.77}, {"member": "Be", "r²SCAN": 3.47, "PBEsol": 3.57, "RPBE": 3.19, "optB86b-vdW": 3.48}, {"member": "Na", "r²SCAN": 4.12, "PBEsol": 4.3, "RPBE": 3.89, "optB86b-vdW": 4.17}, {"member": "Mg", "r²SCAN": 4.34, "PBEsol": 4.51, "RPBE": 4.07, "optB86b-vdW": 4.38}, {"member": "Al", "r²SCAN": 4.23, "PBEsol": 4.37, "RPBE": 3.92, "optB86b-vdW": 4.25}, {"member": "Si", "r²SCAN": 4.01, "PBEsol": 4.21, "RPBE": 3.68, "optB86b-vdW": 4.06}, {"member": "K", "note": "Its own record lists a doubt.", "r²SCAN": 4.99, "PBEsol": 5.32, "RPBE": 4.77, "optB86b-vdW": 5.0}, {"member": "Ca", "r²SCAN": 4.4, "PBEsol": 4.48, "RPBE": 4.09, "optB86b-vdW": 4.37}, {"member": "Sc", "r²SCAN": 4.53, "PBEsol": 4.62, "RPBE": 4.21, "optB86b-vdW": 4.51}, {"member": "Ti (the host's own)", "r²SCAN": 4.57, "PBEsol": 4.67, "RPBE": 4.26, "optB86b-vdW": 4.56}, {"member": "V", "r²SCAN": 4.24, "PBEsol": 4.45, "RPBE": 3.97, "optB86b-vdW": 4.3}, {"member": "Cr", "r²SCAN": 4.34, "PBEsol": 4.2, "RPBE": 3.88, "optB86b-vdW": 4.12}, {"member": "Mn", "r²SCAN": 4.11, "PBEsol": 4.13, "RPBE": 3.72, "optB86b-vdW": 4.03}, {"member": "Fe", "r²SCAN": 3.78, "PBEsol": 3.69, "RPBE": 3.37, "optB86b-vdW": 3.61}, {"member": "Co", "r²SCAN": 3.57, "PBEsol": 3.76, "RPBE": 3.36, "optB86b-vdW": 3.67}, {"member": "Ni", "r²SCAN": 3.53, "PBEsol": 3.41, "RPBE": 3.07, "optB86b-vdW": 3.34}, {"member": "Cu", "r²SCAN": 3.38, "PBEsol": 3.5, "RPBE": 3.15, "optB86b-vdW": 3.41}, {"member": "Zn", "r²SCAN": 3.86, "PBEsol": 3.96, "RPBE": 3.59, "optB86b-vdW": 3.87}, {"member": "Ga", "r²SCAN": 4.1, "PBEsol": 4.2, "RPBE": 3.81, "optB86b-vdW": 4.1}, {"member": "Ge", "r²SCAN": 3.93, "PBEsol": 4.1, "RPBE": 3.64, "optB86b-vdW": 3.96}, {"member": "Y", "r²SCAN": 4.37, "PBEsol": 4.46, "RPBE": 4.05, "optB86b-vdW": 4.35}, {"member": "Zr", "r²SCAN": 4.67, "PBEsol": 4.79, "RPBE": 4.35, "optB86b-vdW": 4.67}, {"member": "Nb", "r²SCAN": 4.75, "PBEsol": 4.82, "RPBE": 4.49, "optB86b-vdW": 4.69}, {"member": "Mo", "r²SCAN": 4.63, "PBEsol": 4.77, "RPBE": 4.4, "optB86b-vdW": 4.64}, {"member": "Ru", "r²SCAN": 4.11, "PBEsol": 4.26, "RPBE": 3.82, "optB86b-vdW": 4.16}, {"member": "Pd", "r²SCAN": 3.73, "PBEsol": 3.82, "RPBE": 3.48, "optB86b-vdW": 3.75}, {"member": "Ag", "note": "Its own record lists a doubt.", "r²SCAN": 4.6, "PBEsol": 5.06, "RPBE": 4.56, "optB86b-vdW": 4.71}, {"member": "Cd", "r²SCAN": 4.2, "PBEsol": 4.31, "RPBE": 3.88, "optB86b-vdW": 4.19}, {"member": "In", "r²SCAN": 4.26, "PBEsol": 4.37, "RPBE": 3.95, "optB86b-vdW": 4.25}, {"member": "Sn", "r²SCAN": 4.36, "PBEsol": 4.45, "RPBE": 4.05, "optB86b-vdW": 4.34}, {"member": "Sb", "r²SCAN": 4.46, "PBEsol": 4.53, "RPBE": 4.13, "optB86b-vdW": 4.41}, {"member": "La", "r²SCAN": 4.37, "PBEsol": 4.46, "RPBE": 4.02, "optB86b-vdW": 4.34}, {"member": "Hf", "r²SCAN": 4.67, "PBEsol": 4.79, "RPBE": 4.36, "optB86b-vdW": 4.67}, {"member": "Ta", "r²SCAN": 4.93, "PBEsol": 4.99, "RPBE": 4.65, "optB86b-vdW": 4.86}, {"member": "W", "r²SCAN": 4.85, "PBEsol": 4.96, "RPBE": 4.58, "optB86b-vdW": 4.8}, {"member": "Re", "r²SCAN": 4.41, "PBEsol": 4.6, "RPBE": 4.16, "optB86b-vdW": 4.47}, {"member": "Os", "r²SCAN": 4.21, "PBEsol": 4.37, "RPBE": 3.92, "optB86b-vdW": 4.25}, {"member": "Ir", "r²SCAN": 4.16, "PBEsol": 4.31, "RPBE": 3.81, "optB86b-vdW": 4.2}, {"member": "Pt", "r²SCAN": 3.72, "PBEsol": 3.92, "RPBE": 3.45, "optB86b-vdW": 3.79}, {"member": "Au", "note": "Its own record lists a doubt.", "r²SCAN": 3.1, "PBEsol": 3.29, "RPBE": 2.93, "optB86b-vdW": 3.15}, {"member": "Bi", "r²SCAN": 4.26, "PBEsol": 4.36, "RPBE": 3.94, "optB86b-vdW": 4.23}], "agreement": {"margin": 0.05, "PBEsol against r²SCAN": {"on_each_member's_sign": {"agree": 41, "disagree": 0}, "on_each_pair's_order": {"agree": 725, "disagree": 20, "too_close_to_tell": 75}, "mean_difference": 0.122, "mean_absolute_difference_as_percent_of_the_mean_size": 3.3, "mean_absolute_difference_in_changes_between_members_as_percent_of_their_mean_size": 20.4}, "RPBE against r²SCAN": {"on_each_member's_sign": {"agree": 41, "disagree": 0}, "on_each_pair's_order": {"agree": 738, "disagree": 10, "too_close_to_tell": 72}, "mean_difference": -0.291, "mean_absolute_difference_as_percent_of_the_mean_size": 6.9, "mean_absolute_difference_in_changes_between_members_as_percent_of_their_mean_size": 15.2}, "optB86b-vdW against r²SCAN": {"on_each_member's_sign": {"agree": 41, "disagree": 0}, "on_each_pair's_order": {"agree": 731, "disagree": 12, "too_close_to_tell": 77}, "mean_difference": -0.00366, "mean_absolute_difference_as_percent_of_the_mean_size": 1.2, "mean_absolute_difference_in_changes_between_members_as_percent_of_their_mean_size": 14.7}}}, {"quantity": "the activation energy at a fixed concentration of vacancies, in eV", "methods_and_checks": ["Calculated in the DFT code at 0 K, at r²SCAN's structures, which began from a learned potential's search. The other methods are single points. In compounds, activation energies were on average 51% off the measured ones, and 9 of 10 were too high. That misses our mark for the values."], "members": [{"member": "Li", "r²SCAN": 3.83, "PBEsol": 4.01, "RPBE": 3.6, "optB86b-vdW": 3.89}, {"member": "Be", "r²SCAN": 3.4, "PBEsol": 3.58, "RPBE": 3.15, "optB86b-vdW": 3.46}, {"member": "Na", "r²SCAN": 4.19, "PBEsol": 4.38, "RPBE": 3.96, "optB86b-vdW": 4.25}, {"member": "Mg", "r²SCAN": 4.4, "PBEsol": 4.57, "RPBE": 4.13, "optB86b-vdW": 4.44}, {"member": "Al", "r²SCAN": 4.19, "PBEsol": 4.35, "RPBE": 3.9, "optB86b-vdW": 4.22}, {"member": "Si", "r²SCAN": 3.64, "PBEsol": 3.89, "RPBE": 3.36, "optB86b-vdW": 3.74}, {"member": "K", "note": "Its own record lists a doubt.", "r²SCAN": 3.64, "PBEsol": 3.23, "RPBE": 3.01, "optB86b-vdW": 3.32}, {"member": "Ca", "r²SCAN": 4.38, "PBEsol": 4.49, "RPBE": 4.07, "optB86b-vdW": 4.37}, {"member": "Sc", "r²SCAN": 4.52, "PBEsol": 4.62, "RPBE": 4.21, "optB86b-vdW": 4.5}, {"member": "V", "r²SCAN": 4.09, "PBEsol": 4.27, "RPBE": 3.8, "optB86b-vdW": 4.13}, {"member": "Cr", "r²SCAN": 4.2, "PBEsol": 4.03, "RPBE": 3.72, "optB86b-vdW": 3.96}, {"member": "Mn", "r²SCAN": 3.9, "PBEsol": 3.76, "RPBE": 3.4, "optB86b-vdW": 3.68}, {"member": "Fe", "r²SCAN": 3.74, "PBEsol": 3.51, "RPBE": 3.23, "optB86b-vdW": 3.44}, {"member": "Co", "r²SCAN": 3.53, "PBEsol": 3.51, "RPBE": 3.2, "optB86b-vdW": 3.45}, {"member": "Ni", "r²SCAN": 3.48, "PBEsol": 3.26, "RPBE": 2.95, "optB86b-vdW": 3.19}, {"member": "Cu", "r²SCAN": 3.43, "PBEsol": 3.56, "RPBE": 3.2, "optB86b-vdW": 3.47}, {"member": "Zn", "r²SCAN": 3.92, "PBEsol": 4.03, "RPBE": 3.65, "optB86b-vdW": 3.94}, {"member": "Ga", "r²SCAN": 4.02, "PBEsol": 4.14, "RPBE": 3.72, "optB86b-vdW": 4.03}, {"member": "Ge", "r²SCAN": 3.61, "PBEsol": 3.85, "RPBE": 3.36, "optB86b-vdW": 3.71}, {"member": "Y", "r²SCAN": 4.23, "PBEsol": 4.38, "RPBE": 3.94, "optB86b-vdW": 4.26}, {"member": "Zr", "r²SCAN": 4.52, "PBEsol": 4.65, "RPBE": 4.22, "optB86b-vdW": 4.53}, {"member": "Nb", "r²SCAN": 4.53, "PBEsol": 4.6, "RPBE": 4.29, "optB86b-vdW": 4.48}, {"member": "Mo", "r²SCAN": 4.29, "PBEsol": 4.41, "RPBE": 4.05, "optB86b-vdW": 4.3}, {"member": "Ru", "r²SCAN": 3.83, "PBEsol": 3.96, "RPBE": 3.53, "optB86b-vdW": 3.87}, {"member": "Pd", "r²SCAN": 3.46, "PBEsol": 3.58, "RPBE": 3.23, "optB86b-vdW": 3.5}, {"member": "Ag", "note": "Its own record lists a doubt.", "r²SCAN": 3.73, "PBEsol": 3.58, "RPBE": 3.29, "optB86b-vdW": 3.5}, {"member": "Cd", "r²SCAN": 4.17, "PBEsol": 4.27, "RPBE": 3.84, "optB86b-vdW": 4.17}, {"member": "In", "r²SCAN": 4.12, "PBEsol": 4.22, "RPBE": 3.81, "optB86b-vdW": 4.12}, {"member": "Sn", "r²SCAN": 4.05, "PBEsol": 4.14, "RPBE": 3.75, "optB86b-vdW": 4.04}, {"member": "Sb", "r²SCAN": 3.99, "PBEsol": 4.09, "RPBE": 3.7, "optB86b-vdW": 3.98}, {"member": "La", "r²SCAN": 3.74, "PBEsol": 3.89, "RPBE": 3.49, "optB86b-vdW": 3.79}, {"member": "Hf", "r²SCAN": 4.52, "PBEsol": 4.65, "RPBE": 4.22, "optB86b-vdW": 4.53}, {"member": "Ta", "r²SCAN": 4.67, "PBEsol": 4.74, "RPBE": 4.41, "optB86b-vdW": 4.61}, {"member": "W", "r²SCAN": 4.4, "PBEsol": 4.51, "RPBE": 4.14, "optB86b-vdW": 4.36}, {"member": "Re", "r²SCAN": 3.93, "PBEsol": 4.08, "RPBE": 3.66, "optB86b-vdW": 3.97}, {"member": "Os", "r²SCAN": 3.81, "PBEsol": 3.94, "RPBE": 3.51, "optB86b-vdW": 3.84}, {"member": "Ir", "r²SCAN": 3.75, "PBEsol": 3.89, "RPBE": 3.39, "optB86b-vdW": 3.79}, {"member": "Pt", "r²SCAN": 3.17, "PBEsol": 3.43, "RPBE": 2.94, "optB86b-vdW": 3.3}, {"member": "Au", "note": "Its own record lists a doubt.", "r²SCAN": 2.6, "PBEsol": 2.29, "RPBE": 2.14, "optB86b-vdW": 2.39}, {"member": "Bi", "r²SCAN": 3.82, "PBEsol": 3.94, "RPBE": 3.55, "optB86b-vdW": 3.84}], "agreement": {"margin": 0.05, "PBEsol against r²SCAN": {"on_each_member's_sign": {"agree": 40, "disagree": 0}, "on_each_pair's_order": {"agree": 677, "disagree": 28, "too_close_to_tell": 75}, "mean_difference": 0.071, "mean_absolute_difference_as_percent_of_the_mean_size": 3.9, "mean_absolute_difference_in_changes_between_members_as_percent_of_their_mean_size": 31.6}, "RPBE against r²SCAN": {"on_each_member's_sign": {"agree": 40, "disagree": 0}, "on_each_pair's_order": {"agree": 695, "disagree": 16, "too_close_to_tell": 69}, "mean_difference": -0.318, "mean_absolute_difference_as_percent_of_the_mean_size": 8.1, "mean_absolute_difference_in_changes_between_members_as_percent_of_their_mean_size": 20.0}, "optB86b-vdW against r²SCAN": {"on_each_member's_sign": {"agree": 40, "disagree": 0}, "on_each_pair's_order": {"agree": 683, "disagree": 22, "too_close_to_tell": 75}, "mean_difference": -0.027, "mean_absolute_difference_as_percent_of_the_mean_size": 2.0, "mean_absolute_difference_in_changes_between_members_as_percent_of_their_mean_size": 24.7}}}, {"quantity": "the binding energy of the lowest pair of the guest and a vacancy, positive where they attract, in eV", "methods_and_checks": ["Calculated in the DFT code at 0 K, at r²SCAN's structures, which began from a learned potential's search. The other methods are single points. In compounds, activation energies were on average 51% off the measured ones, and 9 of 10 were too high. That misses our mark for the values."], "members": [{"member": "Li", "r²SCAN": -0.12, "PBEsol": -0.12, "RPBE": -0.12, "optB86b-vdW": -0.12}, {"member": "Be", "r²SCAN": 0.07, "PBEsol": -0.01, "RPBE": 0.04, "optB86b-vdW": 0.03}, {"member": "Na", "r²SCAN": -0.07, "PBEsol": -0.08, "RPBE": -0.06, "optB86b-vdW": -0.08}, {"member": "Mg", "r²SCAN": -0.06, "PBEsol": -0.06, "RPBE": -0.06, "optB86b-vdW": -0.06}, {"member": "Al", "r²SCAN": 0.03, "PBEsol": 0.02, "RPBE": 0.03, "optB86b-vdW": 0.03}, {"member": "Si", "r²SCAN": 0.37, "PBEsol": 0.32, "RPBE": 0.33, "optB86b-vdW": 0.32}, {"member": "K", "note": "Its own record lists a doubt.", "r²SCAN": 1.35, "PBEsol": 2.09, "RPBE": 1.76, "optB86b-vdW": 1.68}, {"member": "Ca", "r²SCAN": 0.01, "PBEsol": -0.01, "RPBE": 0.01, "optB86b-vdW": 0.0}, {"member": "Sc", "r²SCAN": 0.0, "PBEsol": 0.0, "RPBE": 0.0, "optB86b-vdW": 0.0}, {"member": "V", "r²SCAN": 0.15, "PBEsol": 0.18, "RPBE": 0.17, "optB86b-vdW": 0.17}, {"member": "Cr", "r²SCAN": 0.14, "PBEsol": 0.17, "RPBE": 0.16, "optB86b-vdW": 0.16}, {"member": "Mn", "r²SCAN": 0.21, "PBEsol": 0.37, "RPBE": 0.32, "optB86b-vdW": 0.35}, {"member": "Fe", "r²SCAN": 0.04, "PBEsol": 0.18, "RPBE": 0.14, "optB86b-vdW": 0.16}, {"member": "Co", "r²SCAN": 0.05, "PBEsol": 0.25, "RPBE": 0.16, "optB86b-vdW": 0.22}, {"member": "Ni", "r²SCAN": 0.05, "PBEsol": 0.15, "RPBE": 0.12, "optB86b-vdW": 0.15}, {"member": "Cu", "r²SCAN": -0.04, "PBEsol": -0.06, "RPBE": -0.04, "optB86b-vdW": -0.07}, {"member": "Zn", "r²SCAN": -0.06, "PBEsol": -0.07, "RPBE": -0.06, "optB86b-vdW": -0.07}, {"member": "Ga", "r²SCAN": 0.09, "PBEsol": 0.06, "RPBE": 0.1, "optB86b-vdW": 0.07}, {"member": "Ge", "r²SCAN": 0.32, "PBEsol": 0.25, "RPBE": 0.28, "optB86b-vdW": 0.25}, {"member": "Y", "r²SCAN": 0.14, "PBEsol": 0.09, "RPBE": 0.11, "optB86b-vdW": 0.09}, {"member": "Zr", "r²SCAN": 0.15, "PBEsol": 0.14, "RPBE": 0.13, "optB86b-vdW": 0.14}, {"member": "Nb", "r²SCAN": 0.22, "PBEsol": 0.22, "RPBE": 0.2, "optB86b-vdW": 0.21}, {"member": "Mo", "r²SCAN": 0.35, "PBEsol": 0.37, "RPBE": 0.35, "optB86b-vdW": 0.35}, {"member": "Ru", "r²SCAN": 0.28, "PBEsol": 0.3, "RPBE": 0.29, "optB86b-vdW": 0.29}, {"member": "Pd", "r²SCAN": 0.26, "PBEsol": 0.25, "RPBE": 0.25, "optB86b-vdW": 0.26}, {"member": "Ag", "note": "Its own record lists a doubt.", "r²SCAN": 0.87, "PBEsol": 1.48, "RPBE": 1.27, "optB86b-vdW": 1.2}, {"member": "Cd", "r²SCAN": 0.03, "PBEsol": 0.04, "RPBE": 0.04, "optB86b-vdW": 0.03}, {"member": "In", "r²SCAN": 0.14, "PBEsol": 0.14, "RPBE": 0.14, "optB86b-vdW": 0.14}, {"member": "Sn", "r²SCAN": 0.31, "PBEsol": 0.3, "RPBE": 0.31, "optB86b-vdW": 0.3}, {"member": "Sb", "r²SCAN": 0.46, "PBEsol": 0.44, "RPBE": 0.42, "optB86b-vdW": 0.43}, {"member": "La", "r²SCAN": 0.63, "PBEsol": 0.57, "RPBE": 0.53, "optB86b-vdW": 0.55}, {"member": "Hf", "r²SCAN": 0.15, "PBEsol": 0.15, "RPBE": 0.14, "optB86b-vdW": 0.14}, {"member": "Ta", "r²SCAN": 0.26, "PBEsol": 0.25, "RPBE": 0.24, "optB86b-vdW": 0.24}, {"member": "W", "r²SCAN": 0.45, "PBEsol": 0.45, "RPBE": 0.44, "optB86b-vdW": 0.44}, {"member": "Re", "r²SCAN": 0.48, "PBEsol": 0.52, "RPBE": 0.5, "optB86b-vdW": 0.5}, {"member": "Os", "r²SCAN": 0.4, "PBEsol": 0.43, "RPBE": 0.42, "optB86b-vdW": 0.41}, {"member": "Ir", "r²SCAN": 0.42, "PBEsol": 0.43, "RPBE": 0.42, "optB86b-vdW": 0.41}, {"member": "Pt", "r²SCAN": 0.55, "PBEsol": 0.49, "RPBE": 0.51, "optB86b-vdW": 0.49}, {"member": "Au", "note": "Its own record lists a doubt.", "r²SCAN": 0.5, "PBEsol": 1.0, "RPBE": 0.79, "optB86b-vdW": 0.76}, {"member": "Bi", "r²SCAN": 0.43, "PBEsol": 0.42, "RPBE": 0.39, "optB86b-vdW": 0.39}], "agreement": {"margin": 0.05, "PBEsol against r²SCAN": {"on_each_member's_sign": {"agree": 31, "disagree": 0, "too_close_to_tell": 9}, "on_each_pair's_order": {"agree": 633, "disagree": 12, "too_close_to_tell": 135}, "mean_difference": 0.0525, "mean_absolute_difference_as_percent_of_the_mean_size": 29.7, "mean_absolute_difference_in_changes_between_members_as_percent_of_their_mean_size": 46.3}, "RPBE against r²SCAN": {"on_each_member's_sign": {"agree": 31, "disagree": 0, "too_close_to_tell": 9}, "on_each_pair's_order": {"agree": 647, "disagree": 1, "too_close_to_tell": 132}, "mean_difference": 0.029, "mean_absolute_difference_as_percent_of_the_mean_size": 19.2, "mean_absolute_difference_in_changes_between_members_as_percent_of_their_mean_size": 29.8}, "optB86b-vdW against r²SCAN": {"on_each_member's_sign": {"agree": 31, "disagree": 0, "too_close_to_tell": 9}, "on_each_pair's_order": {"agree": 639, "disagree": 10, "too_close_to_tell": 131}, "mean_difference": 0.0237, "mean_absolute_difference_as_percent_of_the_mean_size": 19.7, "mean_absolute_difference_in_changes_between_members_as_percent_of_their_mean_size": 29.6}}}]}